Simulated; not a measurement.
{"formula": "Ti4Cr2Zn3C3", "space_group": "C2/c", "property": "magnetic ground state among collinear orders", "method": {"name": "r²SCAN", "program": "dft", "known_error": "On metals of V to Ni other than oxides and halides in our tests, it told rightly whether a magnet has a net moment or is an antiferromagnet in 82 of 96, made strong magnets' net moments 14% too large on average, and gave moments to 13 of 22 that have no magnetic order. Its competing phases and elements may have used any of our builds. Put on one zero, their energies agreed within 0.13 meV per atom in nine of ten, but about one magnetic run in fifty ended in another state."}, "notes": ["The moments are spins alone, and a site's is that within a sphere whose radius is about 0.4 of its atom's shortest bond.", "r²SCAN puts the magnetic metals Cr, Fe and Co too low in energy beside many of their compounds, so one that has been made can seem unstable, most of all where that element is among its competing phases.", "Plain r²SCAN's moments in the antiferromagnetic metals that we tested were about right where the measured ones are large, but 1 to 2 μB too high where those are about 2 μB or less. Plain r²SCAN also gives moments, small or large, to many metals that have no magnetic order."], "caution": "Some of these results are doubtful; see the notes after them.", "structure": {"cell": {"a": 8.967, "b": 5.179, "c": 13.448, "beta": 102.95}, "sites": [["Ti", "8f", 0.1142, 0.0794, 0.0913], ["Ti", "8f", 0.2171, 0.085, 0.4087], ["Cr", "8f", 0.06, 0.4148, 0.9251], ["Zn", "4e", 0, 0.8706, 0.25], ["Zn", "8f", 0.1437, 0.4392, 0.2485], ["C", "4c", 0.25, 0.25, 0], ["C", "8f", 0.0831, 0.2505, 0.5]], "relaxed_in": "r²SCAN", "starting_structure": "a calculated one from the Open Quantum Materials Database"}, "values": {"magnetic_order": "antiferromagnetic", "kind_of_order_is_decided_in_this_method": true, "net_moment_μB_per_formula_unit": 0.0, "site_moments_μB": {"Cr": [1.43, -1.43]}, "list_of_orders": [{"order": "the ground state's order (spins opposed in all of the Cr–Cr pairs at 2.61 Å, all at 3.88 Å and none at 4.60 Å)", "energy_meV_per_magnetic_atom": -11.6}, {"order": "spins opposed in none of the Cr–Cr pairs at 2.61 Å, all at 3.88 Å and none at 4.60 Å (1.1 μB on Cr)", "energy_meV_per_magnetic_atom": -10.3}, {"order": "spins opposed in none of the Cr–Cr pairs at 2.61 Å, all at 3.88 Å and all at 4.60 Å (1.1 μB on Cr)", "energy_meV_per_magnetic_atom": -8.5}, {"order": "spins opposed in none of the Cr–Cr pairs at 2.61 Å, half at 3.88 Å and all at 4.60 Å (0.8 to 1.1 μB on Cr)", "energy_meV_per_magnetic_atom": -0.5}, {"order": "parallel spins (0.8 μB on Cr)", "energy_meV_per_magnetic_atom": 0}]}, "ground_state": {"method": "r²SCAN", "program": "dft", "energy_above_hull_meV_per_atom": 156}, "notes_on_the_results": {"notes": ["By their coarse meshes of k-points, the list's energies can be several meV off.", "Spins are opposed in all of the Cr–Cr pairs at 2.64 Å. The spins form (001) layers 2.0 to 4.6 Å apart, two up and two down.", "This is the lowest state found from 18 collinear starts. The list's distances and energies, per Cr, are from rougher runs with fewer k-points, on the structure relaxed from parallel spins. With the two compared states relaxed and with the full k-points, this state lies 23 meV per Cr below parallel spins. The list leaves out further states, from +9.3 up."]}}